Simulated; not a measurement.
{"formula": "Li4UO5", "space_group": "I4/m", "property": "point defect", "of": {"defect": "Ce on Li's site"}, "method": {"name": "HSE06 supercell at one k-point, with the atoms held where r²SCAN left them after a search in PBEsol, and corrected for its size", "program": "VASP 6.6.1, with our DFT code for the band gap and the permittivities, and pydefect 0.10.1 for the correction", "known_error": "Levels of a 4f shell weren't checked against measurement, but in r²SCAN Eu's lay 1.1 and 2.9 eV nearer the valence band, in two crystals, than an empirical model of spectra puts them."}, "notes": ["Charges from +3 to +1 were calculated, in a supercell of 80 atoms whose images lie 9.5 Å apart. There, at one mean-value k-point, away from Γ, VASP relaxed ten defect structures with PBEsol, and then, with r²SCAN, the best at each charge that the defect held. A relaxation stops, often at its first step in the second functional, once it is predicted to gain under 4 meV more in the first or 8 meV in the second, and that gain is counted. One that runs out of steps may have up to 50 meV left. The size correction (after Kumagai and Oba) uses a static permittivity of 13 to 22 by axis.", "The remaining notes are on the crystal's structure and ground state.", "Where empty 5f levels set the gap, that in r²SCAN can be far narrower than a hybrid functional's, and we haven't tested it against measurement.", "With spin–orbit coupling a gap in r²SCAN is usually too narrow, so it needn't be nearer the real one than the gap without."], "caution": "Some of these results are doubtful; see the notes after them.", "values": {"stable_charges": null, "transition_levels": null}, "structure": {"cell": {"a": 6.689, "c": 4.44}, "sites": [["Li", "8h", 0.1854, 0.4191, 0], ["U", "2a", 0, 0, 0], ["O", "2b", 0, 0, 0.5], ["O", "8h", 0.0868, 0.7112, 0]], "relaxed_in": "r²SCAN", "starting_structure": "a calculated one from the Materials Project"}, "ground_state": {"method": "r²SCAN", "program": "our DFT code", "energy_above_hull_meV_per_atom": 0, "magnetic_order": "none"}, "notes_on_the_results": {"notes": ["VASP then ran HSE06 on three of the defect's structures and on the perfect cell, with the atoms held. Those are the states that were stable in r²SCAN or might become so, with any other spin that lay lowest in PBEsol but that neither of the two could hold, and the hybrid hasn't tested any other charge. The valence-band top is the perfect cell's highest level, moved by r²SCAN's step from its k-point to the true top, and the gap of 4.0 eV is HSE06's by our DFT code. These values leave out spin–orbit coupling, which narrows the ground state's gap by 0.42 eV.", "Its levels in HSE06 aren't settled, since not every run finished soundly.", "Counting from the valence-band top, the study from r²SCAN's energies, in the same gap, has (+3/+2) at 2.00 eV; (+2/+1) at 3.07 eV; (+1/0) not settled.", "These further numbers aren't settled. By HSE06's own states, at +3 and +2, (+3/+2) lies 1.72 eV below the conduction-band bottom.", "The remaining notes are on the crystal's structure and ground state.", "Learned potentials relaxed some other structures of this formula and put them higher, and DFT didn't calculate them, so one may still be lower."]}, "run_times": {"this_property": ["Our DFT code, r²SCAN single point (10 atoms, 96 k-points): 4 s on 4 vCPUs (AMD EPYC).", "Our DFT code, HSE06 single point with band energies (10 atoms, 5×5×5 k-mesh, bands at 5 k-points): 42 s on 16 vCPUs (AMD EPYC).", "Our DFT code, r²SCAN single point with band energies (10 atoms, 7×7×7 k-mesh, bands at 4 k-points): 9 s on 4 vCPUs (AMD EPYC).", "Our DFT code, r²SCAN DFPT Γ-point phonons, permittivity and Born charges with their ground state (10 atoms, 160 k-points, 640-point k-mesh for the field's response in a reduced basis, 1,024-point k-mesh for the sum of the electric susceptibility): 1.9 min on 16 vCPUs (AMD EPYC).", "pydefect, finite-size charge corrections, 15 runs: 2 to 3 s each on 4 vCPUs, summing to 32 s.", "Its runs, timed or not, include those on the perfect crystal, and the semilocal search for the defect's structures."]}}